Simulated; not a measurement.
{"formula": "HfNiSn", "space_group": "F-43m", "property": "point defect", "of": {"defect": "Sn vacancy"}, "method": {"name": "r²SCAN supercell at one k-point, searched from several starting structures in PBEsol, corrected for its size, and set against HSE06's band edges", "program": "VASP 6.6.1, with our DFT code for the band edges and the permittivity, and pydefect 0.10.1 for the correction"}, "notes": ["The remaining notes are on the crystal's structure and ground state.", "In an intermetallic compound, boride, carbide or silicide of a transition metal, the gap in r²SCAN can be too wide as well as too narrow."], "caution": "Some of these results are doubtful; see the notes after them.", "structure": {"cell": {"a": 6.077}, "sites": [["Hf", "4a", 0, 0, 0], ["Ni", "4c", 0.25, 0.25, 0.25], ["Sn", "4b", 0.5, 0.5, 0.5]], "relaxed_in": "r²SCAN", "starting_structure": "a calculated one from the Materials Project"}, "values": {"host_band_gap_eV": 0.46, "stable_charges": [2, 1, 0], "further_charges_may_be_stable": true, "transition_levels": [{"charges": "+2/+1", "above_valence_band_eV": 0.02, "below_conduction_band_eV": 0.44}, {"charges": "+1/0", "above_valence_band_eV": 0.22, "below_conduction_band_eV": 0.25}], "formation_energy_with_fermi_level_at_valence_band_top_eV": {"+2": 3.88, "+1": 3.9, "0": 4.11}, "formation_energy_with_fermi_level_in_mid_gap_eV": 4.11, "growth_for_these_energies": {"favours_the_defect": "most", "chemical_potentials_from_elements_at_0_K_eV": {"Sn": -1.04}, "in_equilibrium_with": ["solid HfNi from the Materials Project"]}, "opposite_growth": {"chemical_potentials_from_elements_at_0_K_eV": {"Sn": 0.0}, "in_equilibrium_with": ["elemental Sn"], "adds_to_formation_energy_eV": 1.04}, "unpaired_electrons": {"+2": 0, "+1": 1, "0": null}}, "ground_state": {"method": "r²SCAN", "program": "our DFT code", "energy_above_hull_meV_per_atom": 0, "magnetic_order": "none"}, "notes_on_the_results": {"notes": ["Charges from +2 to −2 were calculated, in a supercell of 48 atoms whose images lie 10.5 Å apart. There, at one mean-value k-point, away from Γ, VASP relaxed 13 defect structures with PBEsol, and then, with r²SCAN, the best at each charge that the defect held. A relaxation stops, often at its first step in the second functional, once it is predicted to gain under 4 meV more in the first or 8 meV in the second, and that gain is counted. One that runs out of steps may have up to 50 meV left. The size correction (after Kumagai and Oba) uses a static permittivity of 23.", "Aligned by the mean electrostatic potential, HSE06's valence-band top lies 0.07 eV below r²SCAN's, and its conduction-band bottom 0.08 eV below r²SCAN's, whose gap is 0.48 eV with the supercell's settings. These values leave out spin–orbit coupling, which narrows the ground state's gap by 0.07 eV. Unless it is said below, a deep level stays put while those edges move, so its depth changes by that edge's shift.", "At a charge of +1 and 0 the electron has a wide orbital made of the band's own states, so that electron's energy is counted from the conduction-band bottom, and moves with it from r²SCAN to HSE06.", "At a charge of 0, its 4 nearest Ni (at first 2.63 Å away) move about 0.05 Å outwards, and its 6 nearest Hf (at first 3.04 Å away) move about 0.05 Å inwards. At a charge of +1, with one unpaired electron and 56% of the atoms' spin on six Hf, its 4 nearest Ni (at first 2.63 Å away) move by under 0.05 Å on average, and its 6 nearest Hf (at first 3.04 Å away) move by under 0.05 Å on average. At a charge of +2, its 4 nearest Ni (at first 2.63 Å away) move by under 0.05 Å on average, and its 6 nearest Hf (at first 3.04 Å away) move about 0.05 Å outwards.", "The following capture's numbers are only for information, and aren't settled, since a carrier has a wide orbital, which so small a cell confines. At a charge of +1 the defect can capture an electron from the conduction-band bottom, which frees 0.25 eV. The atoms then move, by 1.8 amu^½ Å in mass-weighted distance, and give 0.07 eV to phonons, so the emission peaks at 0.18 eV. They relax too little within the cell for the phonons' energy to be told from noise, but by a classical estimate the band is 0.14 eV wide at half its height at 300 K. As it came, that energy is 12 meV, for a Huang–Rhys factor of 5.8, which is only for information. The two states' parabolas cross 0.12 eV up, which is the classical barrier to capture without light. Any error in HSE06's gap passes into these energies.", "The spin isn't settled, since with two unpaired electrons the charge of 0 lies only about 0.11 eV higher than with none. This method has missed carriers that trap themselves on low-spin Co in its oxides, so it may miss one on Ni here, and a level near a band edge may in truth be deeper. That near the valence-band top, and at so high a charge, (+2/+1) may not lie in the gap at all, given the error of the correction for the cell's size.", "These further numbers aren't settled. A state at a charge of −1 isn't counted, since a carrier is too loosely held for this method to be trusted on its energy. If it is counted, then by r²SCAN's own states, at +2, +1, 0, −1 and −2, (0/−1) lies 0.13 eV below the conduction-band bottom. A carrier in a wide orbital is counted from its band edge there, and moves with it from r²SCAN to HSE06. The energy of so spread an electron depends on the cell. At its one k-point, the perfect crystal's lowest empty level lies 0.07 eV above the conduction-band bottom.", "The charge +1 is stable by only 0.10 eV, which is within this method's error, so it may not be stable at all. Each charge's spin was chosen at a k-point that splits degenerate levels, and in PBEsol unless another came close there, so a higher one may be the true one.", "The remaining notes are on the crystal's structure and ground state.", "Learned potentials relaxed some other structures of this formula and put them higher, and DFT didn't calculate them, so one may still be lower."], "on_the_method": {"known_error": "This sort of defect wasn't checked systematically, but donors' levels deeper than 0.1 eV were 0.4 eV from measured ones on average, and anion vacancies' 0.6 eV; formation energies were 0.5 eV off for Schottky and Frenkel pairs, nearly all in halides, and a like calculation of neutral oxygen vacancies was 0.8 eV off."}}, "run_times": {"this_property": ["Our DFT code, r²SCAN single point (3 atoms, 6×6×6 k-mesh): 5 s on 4 vCPUs (AMD EPYC).", "Our DFT code, HSE06 single point with band energies (3 atoms, 7×7×7 k-mesh, bands at 2 k-points): 20 s on 16 vCPUs (AMD EPYC).", "Our DFT code, r²SCAN single point with band energies (3 atoms, 7×7×7 k-mesh, bands at 4 k-points): 5 s on 4 vCPUs (AMD EPYC).", "Our DFT code, r²SCAN DFPT Γ-point phonons, permittivity and Born charges with their ground state (3 atoms, 7×7×7 k-mesh, further k-points of its own for the field's response): 38 s on 4 vCPUs (Intel Xeon Platinum 8259CL).", "pydefect, finite-size charge corrections, 16 runs: 2 to 4 s each on 4 vCPUs, summing to 38 s.", "Its runs, timed or not, include those on the perfect crystal, and any on an element, but not those behind its hull of competing phases."]}}